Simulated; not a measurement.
{"material": "amorphous Ge₄₄Te₅₆", "family": "selector and phase-change alloys", "design": {"base": "Ge", "second": "Te", "second_percent": 56, "third": null, "third_percent": 0, "fourth": null, "fourth_percent": 0}, "nominal_atomic_percent": {"Ge": 44.0, "Te": 56.0}, "method": "One cell of this glass, which learned potentials quenched from the melt and DFT then relaxed. One cell's values scatter about the glass's. The melts were cooled under a load, which was chosen to bring six trial glasses near their measured densities. So fast a quench leaves more disorder than a real glass has, and the composition may really crystallise or unmix. The cells were relaxed in r²SCAN+rVV10 at one k-point, without spin, first by VASP and then more tightly by our DFT code, which moved this cell's atoms by up to 0.18 Å. The density, the neighbours, the spectrum and HSE06's levels are our DFT code's, of the cells as it left them. The moduli, the formation energy and any dielectric constant are VASP's, of the cells as VASP had left them. A cell counts as relaxed if no force is over 0.15 eV/Å. A learned potential proposes how the ions follow a strain or a field, and directions in which it slides are pinned. That can leave one cell's modulus a fifth too high. The moduli are Voigt's averages, an upper bound. Neighbours are counted within 0.4 Å of the sum of their covalent radii but not across four-membered rings, and their means are over the atoms. The mean bond length averages each kind of bond's median. The formation energy is from the elements' crystals and molecules, whose runs had their own cutoff and k-meshes, with no correction. The electrons' responses are plain r²SCAN's. The spectrum is our DFT code's, of independent electrons on a 2×2×2 mesh, with the empty bands raised by HSE06's shift. Tauc's line is fitted where α is 100,000 to 400,000 per cm. The index is at 1550 nm, from that spectrum alone. The index leaves out the defects' absorption, below the Tauc gap or under 0.25 eV in r²SCAN. A nearly gapless cell's index can be a fifth from the others'. In plain r²SCAN this cell's gap is 0.33 eV at Γ, but 0.12 eV on the spectrum's mesh, so a gap at Γ overstates its band gap.", "check_against_measurements": {"summary": "Against measurements on chalcogenide films and glasses, this method's mean error, and its root-mean-square error in a change, were: density 3% low and 4% (32 cases, and 1 with no value); Young's modulus 14% low and 20% (32 cases); index 7% high and 11% (18 cases); dielectric constant κ 4% high and 24% (8 cases, and 2 with no value); Tauc gap 22% low and 29% (27 cases). Over amorphous materials of all sorts, they were 1% high and 2% for 50 bond lengths, and 1% high and 13% for 53 coordination numbers. Between like materials the Tauc gap did no better than predicting no change. There were too few cases to judge dielectric constant κ. No formation energy or thermal conductivity was compared. The check didn't have our DFT code's relaxation, spectra and levels, so the errors with those are untested.", "properties": {"density": {"bar": "met", "least_change_taken_as_resolved": "10%"}, "Young's modulus": {"bar": "missed, with an error in a change of 20%, against a bar of 13% and 44% for predicting no change", "least_change_taken_as_resolved": "22%"}, "refractive index": {"bar": "missed, with an error in a change of 11%, against a bar of 3.5% and 22% for predicting no change", "least_change_taken_as_resolved": "13%"}, "mean bond length": {"bar": "missed, with an error in a change of 2.7% among films, against a bar of 2% and 22% for predicting no change", "least_change_taken_as_resolved": "4%"}, "mean coordination number": {"bar": "missed, with an error in a change of 13% (15% among films), against a bar of 10% and 69% for predicting no change", "least_change_taken_as_resolved": "17%"}}, "failed": {"Tauc gap, between like materials": "an error in a change of 29%, against a bar of 9% and 24% for predicting no change"}}, "atoms_in_the_cell": {"Ge": 44, "Te": 56}, "density_g_per_cm3": 5.519, "youngs_modulus_gpa": null, "mean_coordination": 3.0, "mean_bond_length_angstrom": 2.701, "formation_energy_ev_per_atom": 0.06, "refractive_index": null, "tauc_gap_ev": 0.351, "bulk_modulus_gpa": null, "shear_modulus_gpa": null, "hse06_gap_between_levels_at_gamma_ev": 0.513, "failures": ["It gave no response to a field. As VASP had left it, its gap in r²SCAN is under 0.25 eV on the spectrum's finer mesh, which is too narrow for a finite field, and its response is left out."], "structure_from_the_learned_potential": {"cubic_cell_side_angstrom": 14.564, "positions_angstrom": {"Ge": [[6.45, 12.708, 13.988], [9.376, 3.251, 1.829], [6.389, 0.777, 2.968], [8.151, 11.233, 10.781], [3.985, 11.367, 11.051], [1.225, 8.17, 10.672], [6.552, 14.554, 6.592], [0.074, 7.083, 3.303], [3.68, 12.85, 7.599], [11.819, 9.191, 1.535], [2.426, 1.653, 14.373], [10.049, 7.463, 1.232], [3.354, 5.47, 13.091], [13.803, 14.099, 3.9], [6.255, 2.879, 13.984], [13.711, 9.777, 7.903], [2.651, 10.538, 7.526], [13.19, 1.395, 11.405], [7.483, 6.102, 13.397], [14.486, 13.769, 7.731], [5.855, 7.943, 6.283], [1.138, 8.016, 1.253], [10.056, 0.387, 4.987], [14.289, 14.394, 0.254], [0.676, 9.936, 5.828], [6.193, 4.566, 10.361], [3.974, 3.053, 13.009], [8.559, 11.16, 0.257], [1.64, 4.772, 5.199], [10.696, 13.397, 12.945], [13.617, 8.267, 14.517], [12.514, 1.769, 7.459], [10.897, 7.168, 9.188], [13.112, 1.957, 0.627], [4.476, 9.5, 2.676], [5.503, 4.336, 5.317], [9.135, 5.388, 5.439], [0.186, 11.455, 12.322], [9.837, 13.898, 9.229], [7.694, 5.371, 8.409], [10.159, 11.979, 7.678], [7.939, 8.683, 7.416], [2.937, 1.755, 6.464], [2.893, 12.359, 0.256]], "Te": [[11.765, 4.361, 6.717], [11.526, 2.37, 13.168], [2.508, 10.162, 13.052], [13.871, 4.636, 4.027], [8.295, 13.98, 11.378], [5.875, 13.216, 8.909], [10.255, 4.427, 9.173], [13.431, 9.083, 12.061], [4.033, 9.142, 9.227], [3.353, 6.608, 0.913], [0.662, 11.41, 9.336], [9.127, 1.151, 7.545], [10.38, 6.489, 13.421], [8.141, 7.776, 9.869], [7.993, 3.644, 12.131], [12.788, 8.819, 3.933], [12.196, 13.607, 10.592], [10.522, 5.568, 3.034], [6.147, 10.384, 12.379], [12.957, 5.754, 14.311], [0.925, 12.602, 5.479], [5.138, 12.083, 1.753], [7.705, 8.621, 0.927], [5.574, 2.471, 7.302], [2.125, 7.313, 4.909], [1.282, 5.635, 11.594], [7.956, 11.14, 6.537], [11.371, 10.228, 9.142], [14.094, 2.857, 9.425], [8.119, 13.437, 3.84], [14.186, 7.308, 8.575], [8.273, 9.416, 3.673], [4.192, 13.957, 12.929], [4.43, 6.054, 7.349], [11.549, 1.674, 2.713], [14.515, 1.553, 5.582], [10.227, 7.711, 6.531], [11.618, 12.795, 5.724], [10.452, 11.429, 2.149], [4.333, 2.76, 10.464], [6.474, 4.924, 1.04], [13.223, 12.093, 0.016], [7.949, 2.761, 4.091], [2.256, 0.153, 8.781], [6.914, 6.834, 4.178], [3.415, 3.324, 3.899], [10.084, 10.674, 12.706], [1.791, 4.102, 7.688], [1.839, 10.237, 2.452], [1.455, 14.406, 2.181], [4.772, 10.166, 5.384], [5.269, 6.713, 11.752], [7.565, 0.871, 0.479], [0.909, 0.338, 12.475], [4.168, 13.827, 5.213], [0.642, 3.529, 0.69]]}}, "structure_relaxed_by_dft": {"cubic_cell_side_angstrom": 14.599, "positions_angstrom": {"Ge": [[6.578, 12.67, 13.935], [9.122, 3.456, 1.74], [6.245, 0.69, 2.589], [8.371, 11.335, 10.718], [4.017, 11.547, 11.372], [1.235, 8.077, 10.791], [6.31, 0.307, 7.22], [0.156, 7.155, 3.299], [3.666, 12.973, 7.682], [11.882, 9.167, 1.649], [2.491, 1.444, 14.42], [10.146, 7.382, 1.322], [3.28, 5.475, 13.113], [13.611, 14.151, 4.057], [6.304, 2.9, 13.928], [13.895, 9.916, 7.958], [2.651, 10.641, 7.563], [13.178, 1.121, 11.52], [7.526, 6.158, 13.443], [14.5, 13.9, 7.661], [5.946, 8.214, 6.287], [1.124, 8.108, 1.198], [9.851, 0.101, 4.624], [14.322, 14.25, 0.31], [0.714, 10.031, 5.799], [6.164, 4.713, 10.374], [3.967, 3.072, 13.089], [8.613, 11.089, 0.162], [1.861, 4.795, 4.968], [10.749, 13.292, 13.033], [13.603, 8.244, 14.559], [12.182, 1.818, 7.529], [10.826, 7.245, 9.174], [13.105, 1.765, 0.786], [4.401, 9.354, 2.794], [5.542, 4.123, 4.92], [8.927, 5.478, 5.553], [0.158, 11.41, 12.442], [10.35, 0.032, 9.296], [7.656, 5.602, 8.386], [10.397, 12.459, 7.851], [8.029, 8.994, 7.448], [2.824, 1.805, 6.457], [2.975, 12.171, 0.367]], "Te": [[11.709, 4.421, 6.835], [11.571, 2.169, 13.279], [2.602, 10.072, 13.159], [14.009, 4.741, 4.022], [8.538, 14.017, 11.35], [5.764, 13.297, 9.237], [10.1, 4.47, 9.203], [13.48, 8.999, 12.064], [4.323, 9.393, 9.214], [3.16, 6.47, 0.936], [0.828, 11.463, 9.456], [8.814, 0.924, 7.045], [10.496, 6.273, 13.572], [8.156, 7.938, 9.874], [8.003, 3.753, 12.078], [12.918, 8.869, 4.064], [12.45, 13.262, 10.895], [10.409, 5.478, 3.161], [6.323, 10.445, 12.323], [13.065, 5.673, 14.532], [0.996, 12.697, 5.432], [5.267, 11.899, 1.662], [7.794, 8.574, 0.962], [5.352, 2.752, 7.359], [2.305, 7.379, 4.802], [1.278, 5.482, 11.521], [8.223, 11.478, 6.651], [11.483, 10.325, 9.02], [13.783, 2.659, 9.536], [7.916, 13.309, 3.473], [14.389, 7.422, 8.569], [8.428, 9.367, 3.632], [4.127, 13.851, 12.988], [4.371, 6.882, 7.872], [11.361, 1.632, 2.828], [14.269, 1.512, 5.766], [10.167, 7.738, 6.493], [11.557, 12.72, 5.399], [10.364, 11.372, 2.146], [4.36, 2.81, 10.542], [6.557, 4.908, 1.016], [13.287, 11.936, 0.186], [7.66, 2.64, 3.949], [2.187, 0.291, 8.751], [6.81, 6.89, 4.21], [3.441, 3.125, 3.599], [10.182, 10.554, 12.697], [1.933, 4.208, 7.473], [1.868, 10.361, 2.427], [1.724, 14.21, 1.98], [4.841, 10.368, 5.3], [5.258, 6.767, 11.879], [7.681, 0.908, 0.31], [0.909, 0.255, 12.547], [4.689, 13.932, 5.421], [0.723, 3.226, 0.851]]}}, "structure_as_vasp_had_left_it": {"cubic_cell_side_angstrom": 14.603, "positions_angstrom": {"Ge": [[6.565, 12.702, 13.904], [9.099, 3.469, 1.748], [6.219, 0.693, 2.606], [8.395, 11.342, 10.718], [4.023, 11.507, 11.363], [1.192, 8.012, 10.713], [6.297, 0.316, 7.218], [0.164, 7.157, 3.289], [3.659, 12.956, 7.679], [11.896, 9.175, 1.635], [2.462, 1.475, 14.421], [10.146, 7.398, 1.314], [3.26, 5.475, 13.113], [13.571, 14.2, 4.035], [6.326, 2.901, 13.939], [13.862, 9.877, 7.929], [2.658, 10.617, 7.529], [13.176, 1.143, 11.543], [7.533, 6.168, 13.43], [14.489, 13.875, 7.65], [5.965, 8.227, 6.279], [1.139, 8.126, 1.189], [9.838, 0.111, 4.642], [14.361, 14.252, 0.343], [0.693, 10.019, 5.764], [6.158, 4.7, 10.37], [3.987, 3.075, 13.114], [8.619, 11.123, 0.156], [1.838, 4.802, 5.008], [10.765, 13.31, 13.039], [13.618, 8.237, 14.551], [12.192, 1.809, 7.561], [10.872, 7.28, 9.186], [13.12, 1.755, 0.815], [4.433, 9.381, 2.766], [5.524, 4.153, 4.953], [8.944, 5.479, 5.558], [0.234, 11.382, 12.444], [10.355, 0.053, 9.313], [7.685, 5.603, 8.393], [10.385, 12.484, 7.854], [8.042, 8.996, 7.461], [2.806, 1.803, 6.475], [2.96, 12.149, 0.355]], "Te": [[11.71, 4.404, 6.826], [11.562, 2.156, 13.324], [2.639, 9.988, 13.138], [14.001, 4.745, 4.025], [8.542, 14.028, 11.374], [5.772, 13.286, 9.226], [10.138, 4.492, 9.225], [13.498, 9.002, 12.053], [4.339, 9.388, 9.193], [3.162, 6.463, 0.945], [0.82, 11.396, 9.437], [8.805, 0.946, 7.06], [10.494, 6.295, 13.558], [8.146, 7.939, 9.887], [8.013, 3.748, 12.073], [12.916, 8.861, 4.065], [12.467, 13.284, 10.894], [10.419, 5.481, 3.152], [6.346, 10.441, 12.32], [13.062, 5.664, 14.531], [0.975, 12.688, 5.402], [5.275, 11.921, 1.642], [7.794, 8.601, 0.954], [5.335, 2.756, 7.387], [2.3, 7.382, 4.817], [1.24, 5.427, 11.536], [8.22, 11.479, 6.638], [11.476, 10.352, 9.031], [13.801, 2.677, 9.554], [7.908, 13.321, 3.484], [14.232, 7.35, 8.541], [8.456, 9.39, 3.628], [4.12, 13.845, 12.955], [4.395, 6.867, 7.849], [11.365, 1.615, 2.861], [14.276, 1.509, 5.782], [10.19, 7.747, 6.502], [11.554, 12.733, 5.405], [10.384, 11.388, 2.142], [4.358, 2.779, 10.563], [6.574, 4.918, 1.021], [13.359, 11.922, 0.205], [7.635, 2.659, 3.964], [2.171, 0.256, 8.767], [6.831, 6.908, 4.2], [3.424, 3.136, 3.634], [10.205, 10.56, 12.701], [1.904, 4.206, 7.514], [1.878, 10.381, 2.443], [1.799, 14.294, 1.982], [4.856, 10.386, 5.288], [5.242, 6.763, 11.87], [7.676, 0.894, 0.328], [0.91, 0.264, 12.554], [4.665, 13.948, 5.418], [0.712, 3.262, 0.86]]}}, "electronic_dielectric_constant": null, "notes_on_the_results": {"why_null": "Values of refractive_index that aren't known to be sound are left out. Values of youngs_modulus_gpa, bulk_modulus_gpa and shear_modulus_gpa that aren't known to be sound are left out."}, "run_times": ["melt and quench on a learned NEP in LAMMPS, and an anneal on PET-MAD-S 1.6, 6 runs (100 atoms): 686 to 1,038 s each on 4 vCPUs (Intel Xeon).", "r²SCAN+rVV10 relaxation in our DFT code, 6 runs (100 atoms): 76 to 229 s each on 8 vCPUs (AMD EPYC).", "r²SCAN optical spectrum and HSE06 levels in our DFT code, 6 runs (100 atoms): 137 to 371 s each on 16 vCPUs (AMD EPYC, Intel Xeon)."]}